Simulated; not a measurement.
{"formula": "Tl2TcBr2Cl4", "space_group": "I4/mmm", "property": "band gap", "method": {"name": "HSE06, without phonons or spin–orbit coupling", "program": "dft", "known_error": "In our one test on a magnet of a 4d or 5d metal HSE06's gap was about 2 eV wider than the measured one, and in 44 magnetic insulators of 3d metals it missed by 0.7 eV on average."}, "notes": ["Whether the gap is direct is judged in the zone of the magnetic cell, which is twice as large as the crystal's primitive cell and folds its bands.", "Excitations within a partly filled d shell can absorb light far below this gap.", "Spin–orbit coupling, which is left out, may change this gap.", "The remaining notes are on the crystal's structure and ground state.", "r²SCAN+rVV10 can choose the wrong magnetic order, or give one to a crystal that really has none."], "values": {"band_gap_eV": 2.66, "gap_type": "indirect", "least_direct_gap_eV": 2.91, "band_gap_with_spin_orbit_eV": null}, "structure": {"cell": {"a": 6.954, "c": 10.037}, "sites": [["Tl", "4d", 0, 0.5, 0.25], ["Tc", "2a", 0, 0, 0], ["Br", "4e", 0, 0, 0.2502], ["Cl", "8h", 0.2392, 0.2392, 0]], "relaxed_in": "r²SCAN+rVV10", "starting_structure": "a calculated one from the Alexandria database"}, "ground_state": {"method": "r²SCAN+rVV10", "program": "dft", "energy_above_hull_meV_per_atom": 2, "band_gap_eV": 1.78, "band_gap_with_spin_orbit_eV": 1.68, "magnetic_order": "antiferromagnetic"}, "notes_on_the_results": {"notes": ["HSE06 with spin–orbit coupling isn't set up here for magnets. The change that the coupling makes in r²SCAN+rVV10 would leave a gap of 2.56 eV, but what it does to this partly filled shell there needn't hold in HSE06.", "The remaining notes are on the crystal's structure and ground state.", "The crystal's relaxation began in space group C2/m with 9 atoms in the primitive cell, and ended within 0.03 Å of the higher symmetry of space group I4/mmm."]}, "run_times": {"this_property": ["HSE06 single point with band energies (18 atoms, 18 k-points, bands at 7 k-points, spin-polarised): 32 s on 16 vCPUs (AMD EPYC)."]}}